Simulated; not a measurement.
{"formula": "Ag6Mo10O33", "space_group": "P-1", "property": "relaxed structure and ground state", "method": {"name": "r²SCAN+rVV10", "program": "dft", "in_general": "The crystal is relaxed with density functional theory in a plane-wave PAW code, using r²SCAN+rVV10, with spin. That is r²SCAN, a meta-GGA functional, with the nonlocal rVV10 term for dispersion forces. DFT starts from a learned potential's guess (PET-MAD or PET-OMat) where that lies near the starting structure, and from the starting structure too where the guess goes far. A few collinear magnetic orders are tried wherever a moment survives, and the relaxation keeps the starting symmetry unless such an order lowers it. All this is at 0 K, for perfectly ordered crystals, without zero-point energy, spin–orbit coupling or a Hubbard U."}, "values": {"volume_Å3_per_atom": 12.98, "density_g_per_cm3": 5.57, "formation_energy_eV_per_atom": -1.763, "cohesive_energy_eV_per_atom": 5.29, "band_gap_eV": 1.93, "least_direct_gap_eV": 1.98, "magnetic_order": "none"}, "structure": {"cell": {"a": 7.5, "b": 8.068, "c": 11.198, "alpha": 83.72, "beta": 77.23, "gamma": 74.56}, "sites": [["Ag", "2i", 0.1601, 0.4815, 0.2089], ["Ag", "2i", 0.3477, 0.0167, 0.2479], ["Ag", "2i", 0.4928, 0.4463, 0.7611], ["Mo", "2i", 0.0692, 0.7615, 0.5078], ["Mo", "2i", 0.1481, 0.2066, 0.9707], ["Mo", "2i", 0.1802, -0.0002, 0.6851], ["Mo", "2i", 0.2937, 0.7951, 0.983], ["Mo", "2i", 0.4335, 0.2302, 0.4918], ["O", "1a", 0, 0, 0], ["O", "2i", 0.0319, 0.0131, 0.3755], ["O", "2i", 0.0391, 0.6133, 0.6264], ["O", "2i", 0.0951, 0.175, 0.7755], ["O", "2i", 0.1092, 0.6641, 0.0204], ["O", "2i", 0.1756, 0.2136, 0.1201], ["O", "2i", 0.1818, 0.6491, 0.3796], ["O", "2i", 0.1844, 0.177, 0.5197], ["O", "2i", 0.2168, 0.8246, 0.7886], ["O", "2i", 0.2549, 0.3588, 0.8892], ["O", "2i", 0.2943, 0.8231, 0.5311], ["O", "2i", 0.3266, 0.801, 0.1312], ["O", "2i", 0.3502, 0.0078, 0.9197], ["O", "2i", 0.3892, 0.3912, 0.589], ["O", "2i", 0.403, 0.3278, 0.3501], ["O", "2i", 0.442, 0.0175, 0.6221], ["O", "2i", 0.4909, 0.6478, 0.9148]], "relaxed_in": "r²SCAN+rVV10", "starting_structure": "a calculated one from the Materials Project", "before_relaxation": {"space_group": "P-1", "cell": {"a": 7.667, "b": 8.442, "c": 11.47, "alpha": 82.43, "beta": 77.37, "gamma": 73.87}, "sites": [["Ag", "2i", 0.1618, 0.478, 0.2111], ["Ag", "2i", 0.3465, 0.0054, 0.2482], ["Ag", "2i", 0.4448, 0.4763, 0.7622], ["Mo", "2i", 0.0717, 0.7691, 0.51], ["Mo", "2i", 0.144, 0.1979, 0.9696], ["Mo", "2i", 0.1835, 0.0003, 0.6818], ["Mo", "2i", 0.2967, 0.7968, 0.9849], ["Mo", "2i", 0.4312, 0.2256, 0.4888], ["O", "1a", 0, 0, 0], ["O", "2i", 0.0312, 0.0079, 0.3786], ["O", "2i", 0.0375, 0.6272, 0.6323], ["O", "2i", 0.0976, 0.1676, 0.7729], ["O", "2i", 0.1128, 0.6703, 0.0242], ["O", "2i", 0.1725, 0.203, 0.1175], ["O", "2i", 0.1845, 0.6534, 0.3881], ["O", "2i", 0.1849, 0.1757, 0.5182], ["O", "2i", 0.2192, 0.8287, 0.7875], ["O", "2i", 0.2456, 0.3508, 0.8883], ["O", "2i", 0.2958, 0.826, 0.5342], ["O", "2i", 0.337, 0.7961, 0.1305], ["O", "2i", 0.3489, 0.0055, 0.9206], ["O", "2i", 0.39, 0.3751, 0.5887], ["O", "2i", 0.4022, 0.3348, 0.3491], ["O", "2i", 0.4461, 0.0126, 0.6207], ["O", "2i", 0.4904, 0.6521, 0.9153]]}}, "notes_on_the_results": {"notes": ["Relaxed Ag₆Mo₁₀O₃₃: space group P-1, 49 atoms in the primitive cell, 12.98 Å³ per atom, 5.57 g/cm³", "Neighbours: Ag1 has 7 O at 2.30 to 2.92 Å and 1 Ag at 2.91 Å [1 more O at 3.12 Å]. Ag2 has 5 O at 2.32 to 2.58 Å [1 more O at 3.03 Å]. Ag3 has 6 O at 2.25 to 2.57 Å and 1 Ag at 2.91 Å [distorted AgO₆ trigonal prism]. Mo1, Mo2 and Mo3 have 6 O (4 at 1.71 to 1.97 and 2 at 2.20 to 2.37 Å) [MoO₆ octahedron, uneven bonds, angles 72 to 107°]. Mo4 has 6 O (4 at 1.72 to 1.91 and 2 at 2.34 to 2.36 Å) [MoO₆ octahedron, uneven bonds, angles 74 to 104°]. Mo5 has 6 O (2 at 1.70 to 1.73 and 4 at 1.93 to 2.35 Å, the nearest two 107° apart) [MoO₆ octahedron, uneven bonds, angles 72 to 107°]. O1 has 4 Mo (2 at 2.20 and 2 at 2.36 Å). O2 has 3 Mo (1 at 1.89, 1 at 2.22 and 1 at 2.37 Å) and 1 Ag at 2.49 Å. O3, O10 and O14 have 1 Mo at 1.70 to 1.71 Å and 1 Ag at 2.25 to 2.36 Å (Mo–O–Ag 139 to 154°). O4 has 2 Mo at 1.73 and 2.36 Å (129° apart) and 1 Ag at 2.92 Å. O5 and O13 have 2 Mo at 1.90 to 1.93 Å (114 to 116° apart) and 1 Ag at 2.48 to 2.58 Å. O6, O7, O12 and O17 have 1 Mo at 1.71 to 1.74 Å and 2 Ag at 2.34 to 2.67 Å. O8 has 3 Mo (1 at 1.92, 1 at 1.98 and 1 at 2.21 Å). O9 has 2 Mo at 1.73 and 2.34 Å (132° apart). O11 has 3 Mo (1 at 1.93, 1 at 1.96 and 1 at 2.23 Å, the nearest two 149° apart). O15 has 1 Mo at 1.73 Å and 2 Ag at 2.31 and 2.65 Å. O16 has 3 Mo (1 at 1.97, 1 at 2.12 and 1 at 2.35 Å) and 1 Ag at 2.32 Å. The shortest Mo–Mo distance is 3.20 Å and Ag–Mo 3.55 Å.", "DFT ends in this structure both from the starting structure and from a learned potential's guess.", "Formation energy: −1.763 eV per atom, from fcc Ag (space group Fm-3m), bcc Mo (space group Im-3m) and O₂ molecules.", "Magnetism: no moments survive from a start with parallel spins.", "Band gap (r²SCAN+rVV10): 1.93 eV, indirect, from the zone-boundary point k = (0, 0.5, 0.5) to a point near k = (0.41, −0.24, 0.04). The least direct gap is 1.98 eV, at the zone-boundary point k = (0.5, 0, 0.5). Here k is in the reciprocal axes of the conventional cell."]}, "run_times": {"this_calculation": ["The learned potential PET-MAD, first guess at the structure, which DFT may not use (49 atoms): 22 s on 4 vCPUs (AMD EPYC).", "r²SCAN+rVV10 single point, 3 runs (49 atoms): from 20 s to 36 s (both of those: 18 k-points, spin-polarised) on 16 vCPUs, summing to 86 s.", "r²SCAN+rVV10 relaxation, 2 runs (49 atoms): 27 s (12 k-points, 8 steps) and 31 s (18 k-points, 9 steps) on 16 vCPUs (AMD EPYC).", "r²SCAN+rVV10 single point with band energies, 3 runs (49 atoms, 18 k-points): from 18 s (bands at 15 k-points) to 51 s (bands at 96 k-points) on 16 vCPUs, summing to 1.9 min.", "Together these used 70 vCPU-minutes."]}}